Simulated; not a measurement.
{"material": "amorphous SiO₂/largely crystalline HfO₂ with an oxide layer of Sr, at 3.6×10¹⁴ cations/cm²", "family": "thinner and thicker dipole layers between amorphous silica and largely crystalline hafnia", "design": {"dopant": "Sr", "codopant": null, "share": 50, "cations": 4}, "added_cations_1e14_per_cm2": {"Sr": 3.63}, "method": "Learned potentials made this structure. NEP89 quenched the two films, and PET-MAD relaxed them, and then, with every mass set to 25 u, melted the middle of the stack at 5000 K, held it at 3200 K for 4.5 ps, cooled it to 1400 K in 9 ps and then to 100 K, and relaxed it. r²SCAN at 500 eV (PAW, Γ point, dipole correction) then relaxed it for up to 12 steps, towards 0.12 eV/Å. Atoms tagged 0 stayed where the potentials put them, and those tagged 2 moved as one body. The undoped stacks' and crystalline oxides' values were calculated beforehand in the DFT code, with the same PAW files. A threshold shift is the vacuum step of a blank, which is the same stack with a layer of HfO₂, less this stack's. The blank's layer has as many cations as this one. What HSE06 adds to the blank is taken from a blank with eight. No cell was tested for whether bonds still join the silica to the hafnia.", "check_against_measurements": "At this dose the method failed its check. With La, Al and Y, mean shifts from the blank were 0.165 V off, where predicting no shift gives 0.166, though the three came out in the measured order. From the stack with no layer, which wasn't the check's zero, they were 0.05 V off. The measured values were interpolated or scaled from other doses, and the other elements and quantities are unchecked at this one. Measured with Sr alone, in other stacks: the most negative of five caps of unknown dose (Kirsch et al., Applied Physics Letters, 2008), whose shifts were 0.25 to 0.6 V in size (Sivasubramani et al., VLSI Symposium 2007).", "limits": "There is no silicon channel, gate metal or fixed charge, and the layer was put at the interface by hand. The potentials have no explicit long-range electrostatics. PET-MAD's energies favour large dipoles more than r²SCAN's do, so it probably exaggerates differences between layers. The slab's free faces can set its gap. The melt's height is fixed by an assumed volume for each oxide, which the added thickness mostly repeats.", "note": "This is one small glass. Its step scatters from glass to glass by 0.6 to 1.2 V, depending on the layer, so only the mean of many is a prediction. A state's shares are as the DFT code divides it among the atoms, and another division would give other shares.", "zero_of_the_shifts": "The blank only adds HfO₂ to HfO₂, which should shift nothing, yet its vacuum step lies 0.21 ± 0.05 V from that of the stack with no layer, for an unknown cause. So the zero of these shifts is unsure by about that much, and those from the blank were mostly more negative than the measured ones.", "threshold_shift_of_all_cells_V": {"mean": -0.639, "standard_error": 0.076, "cells": 128, "mean_from_the_stack_with_no_layer": -0.425}, "r2SCAN": {"vacuum_step_hafnia_less_silica_eV": -1.269, "slab_gap_eV": 4.422, "highest_filled_state_shares": {"O": 0.95, "Si": 0.0, "Hf": 0.04, "Sr": 0.01}, "lowest_empty_state_shares": {"O": 0.4, "Si": 0.0, "Hf": 0.6, "Sr": 0.0}, "threshold_shift_V": 0.31, "largest_force_left_eV_per_angstrom": 0.08, "dopants": {"Sr": {"effective_coordination_number": 5.37, "oxygen_bond_angstrom": 2.56, "share_of_its_oxygens_on_Si": 0.39, "share_of_its_oxygens_on_Hf": 0.67}}, "Si_O_Si_bridges": 46, "oxygens_on_one_Si": 5, "O_O_bonds": 0}, "structure_from_the_learned_potentials": {"cell_angstrom": [10.5, 10.5, 28.0], "elements": "O O O Si O O Si Si O O O O O O Si O O Si Si O O O Si O O Si Si Si Si O O O Si Si O O O O O O O O O Si O Si O O O O O O Si Si Si O Si O Si O Si O O Si O Si Si O O O O O O O Hf O O O Hf O O O Hf O O O O Hf Hf Hf O Hf Hf Hf O Hf Hf O Hf O Hf Hf O O O Hf Hf O O O O O Hf O O O Hf O O O Hf Hf O Hf O Hf Hf O O O O O O O O O Hf O O O O O O O O Sr Sr Sr O O O Sr", "tags": "00101011101100111000011000001111010101111000110011001100011111110000110021212221121112122211212111211121221221111212221222212111111222112222121211111111", "positions_angstrom": [[1.993, 1.491, 8.915], [4.124, 2.274, 7.518], [9.592, 7.981, 12.392], [9.264, 4.665, 5.994], [8.759, 8.855, 10.055], [5.684, 2.677, 5.487], [4.691, 9.738, 9.561], [4.447, 4.235, 13.056], [5.526, 0.338, 10.438], [8.797, 4.752, 7.548], [7.013, 7.196, 11.46], [0.697, 5.531, 9.062], [2.145, 7.383, 7.978], [10.11, 0.345, 8.67], [5.099, 4.455, 10.121], [1.27, 5.714, 12.612], [3.794, 3.614, 9.598], [0.971, 0.713, 7.908], [4.201, 2.12, 5.912], [4.209, 0.537, 5.55], [8.827, 8.846, 6.003], [5.923, 1.012, 15.028], [8.708, 10.275, 9.246], [0.707, 1.694, 6.625], [6.186, 9.282, 5.983], [2.077, 8.446, 6.746], [9.853, 7.606, 6.313], [4.667, 9.713, 6.371], [6.491, 2.093, 13.982], [4.403, 7.972, 12.056], [9.819, 5.854, 11.165], [6.483, 4.311, 9.263], [0.854, 7.152, 8.943], [10.309, 4.698, 10.118], [7.365, 2.613, 7.617], [5.303, 4.071, 11.685], [4.688, 10.034, 7.96], [3.259, 9.511, 10.368], [1.72, 8.087, 12.491], [0.832, 7.798, 10.373], [2.937, 10.188, 12.996], [10.065, 7.369, 7.94], [2.804, 2.816, 5.339], [7.881, 3.848, 8.535], [5.188, 3.12, 14.015], [6.882, 0.467, 11.333], [1.689, 9.894, 7.35], [1.978, 3.761, 7.616], [0.388, 1.463, 15.304], [4.794, 6.044, 10.252], [3.549, 8.567, 6.07], [7.71, 10.076, 8.007], [3.07, 8.975, 11.949], [1.393, 4.073, 12.322], [2.926, 2.761, 8.485], [8.186, 3.61, 5.321], [1.425, 3.113, 6.231], [5.568, 8.391, 9.702], [8.212, 8.321, 11.501], [7.452, 9.638, 12.14], [5.45, 7.357, 10.936], [8.089, 0.853, 10.302], [6.589, 1.546, 12.462], [0.424, 7.016, 11.8], [9.304, 6.249, 5.577], [7.235, 2.443, 5.995], [7.643, 9.903, 6.396], [7.726, 0.898, 5.705], [9.039, 3.739, 9.71], [0.992, 3.775, 10.786], [0.268, 4.088, 5.66], [0.856, 7.983, 5.762], [8.38, 4.835, 22.627], [1.92, 0.99, 18.076], [1.836, 3.082, 22.251], [2.913, 3.632, 12.78], [8.378, 1.336, 22.622], [0.365, 10.084, 20.865], [9.751, 8.333, 21.152], [4.337, 1.302, 19.016], [9.365, 3.085, 16.893], [0.363, 3.085, 20.864], [5.684, 8.38, 17.33], [9.787, 10.094, 17.157], [9.479, 4.808, 18.992], [3.088, 10.09, 20.668], [4.36, 8.321, 19.023], [1.837, 10.083, 22.253], [1.837, 6.582, 22.247], [7.088, 6.583, 22.254], [4.376, 5.527, 13.959], [3.117, 2.928, 18.436], [4.503, 8.335, 21.149], [3.165, 10.048, 18.565], [3.131, 8.335, 22.619], [8.206, 10.05, 18.57], [7.993, 6.583, 18.526], [6.827, 6.883, 16.815], [7.084, 3.083, 22.251], [1.523, 6.253, 17.325], [7.931, 3.156, 18.519], [0.052, 4.896, 17.239], [0.688, 1.334, 22.679], [1.852, 8.517, 18.432], [3.131, 4.833, 22.617], [9.751, 1.333, 21.152], [0.155, 1.468, 17.354], [5.94, 8.337, 22.679], [5.613, 3.082, 20.861], [4.292, 10.053, 16.915], [9.522, 1.392, 19.023], [0.938, 8.488, 15.473], [5.741, 1.244, 17.126], [3.09, 6.585, 20.663], [3.855, 4.813, 18.808], [5.616, 6.585, 20.865], [4.498, 1.333, 21.151], [0.69, 4.836, 22.677], [9.447, 6.64, 17.065], [8.339, 10.084, 20.668], [7.086, 10.084, 22.251], [9.749, 4.834, 21.152], [8.381, 8.333, 22.625], [9.804, 3.078, 14.725], [0.69, 8.331, 22.678], [3.094, 6.704, 18.46], [0.228, 8.218, 17.259], [7.024, 1.28, 18.771], [4.125, 7.0, 16.802], [0.147, 4.769, 15.253], [6.736, 2.933, 16.9], [8.338, 6.584, 20.669], [0.365, 6.583, 20.857], [5.939, 4.833, 22.676], [6.912, 9.984, 16.972], [1.304, 3.374, 17.766], [4.502, 4.833, 21.147], [5.937, 1.333, 22.678], [3.084, 3.079, 20.664], [3.13, 1.335, 22.627], [4.055, 2.594, 16.74], [8.335, 3.087, 20.667], [9.498, 8.338, 19.038], [5.617, 10.084, 20.858], [6.932, 4.88, 18.655], [0.4, 9.86, 13.721], [2.366, 6.676, 14.73], [3.398, 1.348, 14.645], [7.893, 2.829, 14.272], [0.397, 3.088, 13.107], [6.964, 8.353, 18.914], [5.518, 4.901, 16.283]]}, "structure_after_r2SCAN": {"cell_angstrom": [10.5, 10.5, 28.0], "elements": "O O O Si O O Si Si O O O O O O Si O O Si Si O O O Si O O Si Si Si Si O O O Si Si O O O O O O O O O Si O Si O O O O O O Si Si Si O Si O Si O Si O O Si O Si Si O O O O O O O Hf O O O Hf O O O Hf O O O O Hf Hf Hf O Hf Hf Hf O Hf Hf O Hf O Hf Hf O O O Hf Hf O O O O O Hf O O O Hf O O O Hf Hf O Hf O Hf Hf O O O O O O O O O Hf O O O O O O O O Sr Sr Sr O O O Sr", "tags": "00101011101100111000011000001111010101111000110011001100011111110000110021212221121112122211212111211121221221111212221222212111111222112222121211111111", "positions_angstrom": [[1.993, 1.491, 8.915], [4.124, 2.274, 7.518], [9.64, 7.952, 12.397], [9.264, 4.665, 5.994], [8.791, 8.84, 10.05], [5.684, 2.677, 5.487], [4.713, 9.687, 9.556], [4.494, 4.119, 13.068], [5.565, 0.263, 10.447], [8.797, 4.752, 7.548], [7.066, 7.165, 11.445], [0.703, 5.526, 9.062], [2.145, 7.383, 7.978], [10.11, 0.345, 8.67], [5.114, 4.406, 10.148], [1.28, 5.664, 12.63], [3.797, 3.602, 9.599], [0.971, 0.713, 7.908], [4.201, 2.12, 5.912], [4.209, 0.537, 5.55], [8.827, 8.846, 6.003], [6.044, 0.915, 15.07], [8.715, 10.261, 9.243], [0.707, 1.694, 6.625], [6.186, 9.282, 5.983], [2.077, 8.446, 6.746], [9.853, 7.606, 6.313], [4.667, 9.713, 6.371], [6.566, 2.004, 14.011], [4.479, 7.961, 12.078], [9.845, 5.833, 11.166], [6.493, 4.304, 9.275], [0.854, 7.152, 8.943], [10.328, 4.678, 10.12], [7.365, 2.613, 7.617], [5.326, 3.939, 11.687], [4.688, 10.034, 7.96], [3.291, 9.464, 10.381], [1.786, 8.019, 12.49], [0.855, 7.775, 10.382], [2.986, 10.12, 13.029], [10.065, 7.369, 7.94], [2.804, 2.816, 5.339], [7.881, 3.848, 8.535], [5.229, 2.995, 14.031], [6.916, 0.415, 11.341], [1.689, 9.894, 7.35], [1.978, 3.761, 7.616], [0.538, 1.366, 15.328], [4.816, 5.987, 10.342], [3.549, 8.567, 6.07], [7.71, 10.076, 8.007], [3.124, 8.926, 11.962], [1.409, 4.023, 12.338], [2.926, 2.761, 8.485], [8.186, 3.61, 5.321], [1.425, 3.113, 6.231], [5.565, 8.317, 9.673], [8.266, 8.29, 11.5], [7.494, 9.592, 12.138], [5.497, 7.322, 10.947], [8.105, 0.834, 10.306], [6.638, 1.479, 12.485], [0.463, 6.975, 11.805], [9.304, 6.249, 5.577], [7.235, 2.443, 5.995], [7.643, 9.903, 6.396], [7.726, 0.898, 5.705], [9.056, 3.727, 9.697], [1.013, 3.759, 10.792], [0.268, 4.088, 5.66], [0.856, 7.983, 5.762], [8.588, 4.693, 22.674], [2.108, 0.858, 18.132], [2.043, 2.94, 22.298], [2.932, 3.591, 12.806], [8.585, 1.194, 22.67], [0.572, 9.942, 20.913], [9.958, 8.191, 21.2], [4.542, 1.163, 19.056], [9.53, 2.948, 16.936], [0.57, 2.943, 20.911], [5.887, 8.249, 17.368], [9.99, 9.966, 17.21], [9.677, 4.666, 19.033], [3.295, 9.948, 20.715], [4.566, 8.185, 19.063], [2.044, 9.941, 22.301], [2.044, 6.44, 22.294], [7.295, 6.441, 22.302], [4.494, 5.422, 13.962], [3.292, 2.791, 18.488], [4.71, 8.193, 21.197], [3.358, 9.914, 18.616], [3.338, 8.193, 22.667], [8.41, 9.92, 18.611], [8.183, 6.442, 18.578], [6.995, 6.721, 16.88], [7.291, 2.941, 22.299], [1.694, 6.125, 17.372], [8.124, 3.021, 18.577], [0.229, 4.764, 17.269], [0.895, 1.192, 22.727], [2.052, 8.385, 18.481], [3.338, 4.691, 22.665], [9.958, 1.191, 21.199], [0.35, 1.347, 17.393], [6.147, 8.195, 22.727], [5.82, 2.94, 20.909], [4.469, 9.922, 16.956], [9.73, 1.265, 19.065], [1.129, 8.391, 15.53], [5.926, 1.115, 17.189], [3.297, 6.443, 20.711], [4.026, 4.679, 18.836], [5.822, 6.443, 20.912], [4.705, 1.191, 21.199], [0.897, 4.694, 22.724], [9.625, 6.511, 17.105], [8.546, 9.942, 20.716], [7.293, 9.942, 22.299], [9.956, 4.692, 21.2], [8.588, 8.191, 22.672], [9.903, 2.959, 14.768], [0.897, 8.189, 22.725], [3.287, 6.578, 18.488], [0.424, 8.075, 17.313], [7.222, 1.138, 18.822], [4.293, 6.886, 16.828], [0.284, 4.632, 15.285], [6.905, 2.812, 16.969], [8.545, 6.442, 20.716], [0.572, 6.441, 20.905], [6.146, 4.691, 22.724], [7.111, 9.857, 17.006], [1.49, 3.241, 17.789], [4.709, 4.691, 21.195], [6.144, 1.191, 22.725], [3.291, 2.937, 20.712], [3.337, 1.193, 22.675], [4.227, 2.471, 16.797], [8.542, 2.945, 20.715], [9.702, 8.198, 19.086], [5.824, 9.942, 20.906], [7.125, 4.745, 18.744], [0.492, 9.764, 13.786], [2.502, 6.562, 14.738], [3.518, 1.186, 14.746], [7.969, 2.741, 14.311], [0.408, 3.021, 13.096], [7.164, 8.226, 18.951], [5.66, 4.761, 16.311]]}, "run_times": ["melt and quench of 2 cells with the learned potential PET-MAD, 64 runs (152 atoms): 2,214 to 6,472 s each on 4 vCPUs (AMD EPYC, Intel Xeon).", "r²SCAN relaxation, 128 runs (152 atoms): 79 to 532 s each on 16 vCPUs (AMD EPYC, Intel Xeon).", "HSE06 single point, 4 runs (152 atoms): 392 to 471 s each on 16 vCPUs (AMD EPYC)."]}